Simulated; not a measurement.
{"material": "amorphous In₇₃Al₁₃Sn₈Ga₆ oxide", "family": "amorphous oxide semiconductors", "design": {"base": "In", "second": "Al", "second_percent": 13, "third": "Ga", "third_percent": 6, "fourth": "Sn", "fourth_percent": 8}, "nominal_atomic_percent": {"Al": 5.12, "Ga": 2.36, "In": 28.74, "O": 60.63, "Sn": 3.15}, "method": "One cell of this glass, which learned potentials quenched from the melt and DFT then relaxed. One cell's values scatter about the glass's. Springs kept the hot anions from pairing. So fast a quench leaves more disorder than a real glass has, and the composition may really crystallise or unmix. VASP then calculated the cells in r²SCAN+rVV10 at one k-point, without spin. A cell counts as relaxed if no force is over 0.15 eV/Å. A learned potential proposes how the ions follow a strain or a field, and directions in which it slides are pinned. That can leave one cell's modulus a fifth too high. The moduli are Voigt's averages, an upper bound. Neighbours are counted within 1.32 times the cation's usual distance to its three nearest anions, and their means are over the cations. The mean bond length averages each kind of bond's median. The formation energy is from the elements' crystals and molecules, whose runs had their own cutoff and k-meshes, with no correction. The electrons' responses are plain r²SCAN's. The spectrum is of independent electrons on a finer mesh, with the empty bands raised by HSE06's shift. Tauc's line is fitted where α is 30,000 to 200,000 per cm, and no gap is given where it ends well below the cells' lowest transitions. The index is at 633 nm, from ε∞ in a finite field, with that spectrum's dispersion.", "check_against_measurements": {"summary": "Against measurements on dense films and bulk glasses of oxides and oxynitrides, this method's mean error, and its root-mean-square error in a change, were: density 1% low and 5% (45 cases); Young's modulus 18% low and 21% (29 cases); index 1% high and 3% (34 cases); dielectric constant κ 3% low and 37% (76 cases); Tauc gap 13% low and 23% (31 cases, and 1 with no value). Over amorphous materials of all sorts, they were 1% high and 2% for 50 bond lengths, and 1% high and 13% for 53 coordination numbers. No formation energy or thermal conductivity was compared.", "properties": {"density": {"bar": "met", "least_change_taken_as_resolved": "12%"}, "Young's modulus": {"bar": "missed, with an error in a change of 21% (23% among films), against a bar of 11% and 64% for predicting no change", "least_change_taken_as_resolved": "26%"}, "refractive index": {"bar": "missed, with an error in a change of 4.1% among films, against a bar of 3.5% and 19% for predicting no change", "least_change_taken_as_resolved": "7%"}, "dielectric constant κ": {"bar": "missed, with an error in a change of 37% (45% among films), against a bar of 15% and 90% for predicting no change", "least_change_taken_as_resolved": "57%"}, "mean bond length": {"bar": "missed, with an error in a change of 2.7% among films, against a bar of 2% and 22% for predicting no change", "least_change_taken_as_resolved": "4%"}, "mean coordination number": {"bar": "missed, with an error in a change of 13% (15% among films), against a bar of 10% and 69% for predicting no change", "least_change_taken_as_resolved": "17%"}}}, "atoms_in_the_cell": {"Al": 5, "Ga": 2, "In": 29, "O": 62, "Sn": 4}, "density_g_per_cm3": 6.369, "youngs_modulus_gpa": 123.134, "mean_coordination": 5.425, "mean_bond_length_angstrom": 2.095, "formation_energy_ev_per_atom": -1.971, "bulk_modulus_gpa": 115.904, "shear_modulus_gpa": 46.538, "failures": [], "structure_from_the_learned_potential": {"cubic_cell_side_angstrom": 10.997, "positions_angstrom": {"Al": [[8.749, 6.442, 7.228], [1.811, 2.17, 7.926], [4.569, 3.771, 1.933], [0.468, 7.833, 2.991], [4.975, 8.843, 4.816]], "Ga": [[2.827, 0.741, 10.623], [6.646, 1.263, 8.581]], "In": [[4.742, 2.377, 6.05], [7.205, 2.819, 3.553], [5.893, 5.63, 5.467], [4.758, 7.458, 2.27], [9.958, 0.334, 7.79], [7.734, 0.872, 0.504], [5.801, 6.778, 9.221], [10.701, 5.97, 0.193], [4.741, 0.469, 2.707], [0.704, 8.258, 8.103], [7.408, 5.712, 1.155], [8.289, 8.775, 2.343], [0.848, 3.92, 5.589], [9.245, 5.817, 4.005], [10.84, 10.594, 0.325], [8.605, 8.613, 10.106], [2.216, 4.172, 10.488], [9.994, 0.941, 3.846], [8.436, 3.389, 6.463], [1.894, 5.242, 2.61], [10.083, 2.842, 1.302], [9.819, 9.042, 5.402], [6.812, 9.251, 7.617], [9.693, 3.344, 9.294], [7.232, 0.059, 5.318], [3.387, 5.328, 7.353], [3.751, 10.329, 7.764], [2.01, 8.21, 0.344], [1.876, 10.691, 5.447]], "O": [[4.559, 7.097, 4.599], [4.033, 3.366, 0.304], [8.807, 4.816, 7.97], [10.149, 9.792, 9.22], [1.074, 3.426, 1.396], [6.592, 8.053, 10.729], [0.195, 0.882, 2.059], [5.69, 2.481, 2.229], [7.115, 10.51, 9.486], [4.843, 9.413, 3.203], [5.296, 6.296, 7.322], [5.177, 5.407, 1.948], [2.861, 0.74, 3.963], [0.35, 4.552, 9.714], [5.845, 0.256, 7.174], [4.98, 8.789, 8.66], [10.944, 6.079, 2.493], [10.807, 10.965, 5.592], [2.229, 2.15, 9.619], [3.547, 9.302, 5.742], [1.728, 10.271, 10.541], [1.977, 5.976, 0.63], [6.68, 2.166, 10.252], [8.837, 10.024, 0.776], [3.157, 3.589, 2.969], [2.418, 7.384, 2.944], [0.952, 8.653, 4.629], [0.552, 2.495, 4.121], [9.701, 7.847, 3.681], [10.145, 7.518, 6.87], [6.891, 7.336, 2.542], [9.906, 4.468, 5.427], [1.657, 5.59, 4.706], [6.658, 3.672, 5.42], [4.046, 8.431, 0.504], [3.883, 5.042, 9.335], [8.084, 4.609, 2.834], [1.642, 10.015, 7.533], [8.622, 10.241, 3.871], [8.573, 1.77, 2.278], [7.898, 6.325, 5.659], [9.717, 1.527, 10.628], [9.161, 4.368, 0.235], [6.067, 10.756, 1.153], [5.478, 2.759, 8.05], [0.574, 7.522, 9.968], [6.541, 5.165, 10.296], [2.974, 1.236, 6.877], [7.812, 7.509, 8.359], [8.373, 1.899, 8.014], [4.141, 4.331, 5.673], [5.674, 1.178, 4.53], [8.56, 10.141, 6.782], [4.299, 0.151, 9.689], [1.939, 3.802, 7.296], [8.984, 7.154, 0.592], [6.479, 9.068, 5.573], [3.144, 1.005, 1.389], [8.483, 1.792, 5.044], [0.054, 2.052, 7.787], [2.242, 7.061, 7.044], [0.431, 8.854, 1.584]], "Sn": [[1.894, 1.96, 2.671], [2.502, 7.391, 5.077], [5.414, 9.681, 10.575], [5.349, 3.643, 9.842]]}}, "structure_relaxed_by_dft": {"cubic_cell_side_angstrom": 10.975, "positions_angstrom": {"Al": [[8.733, 6.429, 7.223], [1.801, 2.176, 7.902], [4.568, 3.743, 1.911], [0.463, 7.821, 2.984], [4.96, 8.819, 4.8]], "Ga": [[2.843, 0.753, 10.601], [6.622, 1.233, 8.563]], "In": [[4.705, 2.395, 6.02], [7.187, 2.811, 3.552], [5.89, 5.637, 5.437], [4.764, 7.429, 2.257], [9.931, 0.343, 7.761], [7.724, 0.873, 0.513], [5.75, 6.753, 9.223], [10.68, 5.964, 0.202], [4.735, 0.463, 2.706], [0.694, 8.267, 8.101], [7.403, 5.692, 1.143], [8.264, 8.752, 2.33], [0.834, 3.912, 5.602], [9.223, 5.809, 3.994], [10.827, 10.585, 0.317], [8.598, 8.596, 10.083], [2.216, 4.179, 10.453], [9.968, 0.935, 3.842], [8.411, 3.374, 6.454], [1.901, 5.227, 2.608], [10.055, 2.865, 1.319], [9.776, 9.014, 5.394], [6.787, 9.194, 7.596], [9.667, 3.342, 9.285], [7.204, 0.051, 5.308], [3.391, 5.341, 7.33], [3.752, 10.321, 7.748], [2.008, 8.195, 0.352], [1.861, 10.674, 5.434]], "O": [[4.536, 7.079, 4.574], [4.02, 3.343, 0.284], [8.801, 4.802, 7.956], [10.14, 9.784, 9.194], [1.076, 3.419, 1.399], [6.58, 8.018, 10.739], [0.206, 0.864, 2.067], [5.701, 2.461, 2.193], [7.112, 10.462, 9.466], [4.835, 9.39, 3.186], [5.298, 6.314, 7.291], [5.181, 5.378, 1.927], [2.864, 0.743, 3.969], [0.344, 4.552, 9.698], [5.815, 0.221, 7.154], [4.951, 8.76, 8.659], [10.924, 6.062, 2.478], [10.772, 10.94, 5.591], [2.21, 2.151, 9.595], [3.536, 9.285, 5.727], [1.747, 10.248, 10.523], [2.005, 5.97, 0.627], [6.667, 2.149, 10.234], [8.826, 10.01, 0.774], [3.165, 3.57, 2.962], [2.401, 7.38, 2.937], [0.938, 8.644, 4.626], [0.553, 2.48, 4.129], [9.683, 7.833, 3.668], [10.128, 7.501, 6.864], [6.889, 7.289, 2.571], [9.872, 4.437, 5.395], [1.623, 5.586, 4.7], [6.641, 3.68, 5.406], [4.043, 8.409, 0.502], [3.903, 5.06, 9.316], [8.091, 4.578, 2.817], [1.642, 10.016, 7.52], [8.588, 10.221, 3.856], [8.562, 1.768, 2.284], [7.893, 6.331, 5.649], [9.715, 1.54, 10.614], [9.119, 4.366, 0.229], [6.066, 10.724, 1.164], [5.464, 2.749, 8.017], [0.556, 7.514, 9.96], [6.541, 5.141, 10.262], [2.967, 1.248, 6.86], [7.797, 7.48, 8.364], [8.349, 1.886, 8.003], [4.123, 4.348, 5.639], [5.657, 1.19, 4.519], [8.528, 10.108, 6.775], [4.324, 0.171, 9.669], [1.951, 3.814, 7.299], [8.967, 7.148, 0.601], [6.471, 9.024, 5.549], [3.15, 1.008, 1.395], [8.46, 1.776, 5.049], [0.043, 2.076, 7.736], [2.222, 7.06, 7.041], [0.426, 8.847, 1.578]], "Sn": [[1.886, 1.948, 2.674], [2.484, 7.383, 5.073], [5.412, 9.654, 10.562], [5.347, 3.626, 9.812]]}}, "run_times": ["melt and quench on the learned potential PET-MAD-S 1.6 (with VASP's single points, to correct its pressure), 6 runs (99 to 102 atoms): 1,950 to 5,923 s each on 16 vCPUs (AMD EPYC, Intel Xeon).", "r²SCAN+rVV10 relaxation in VASP, 6 runs (99 to 102 atoms): 1,559 to 6,126 s each on 16 vCPUs (AMD EPYC, Intel Xeon).", "r²SCAN response to a field in VASP, 4 runs (99 atoms): 2,377 to 5,138 s each on 16 vCPUs (AMD EPYC).", "r²SCAN+rVV10 force constants in VASP, 4 runs (99 atoms): 1,385 to 1,946 s each on 16 vCPUs (AMD EPYC, Intel Xeon).", "r²SCAN+rVV10 elastic constants in VASP, 6 runs (99 to 102 atoms): 2,371 to 4,459 s each on 16 vCPUs (AMD EPYC, Intel Xeon).", "HSE06 levels in VASP, 4 runs (99 atoms): 193 to 814 s each on 16 vCPUs (AMD EPYC, Intel Xeon).", "r²SCAN optical spectrum in VASP, 4 runs (99 atoms): 956 to 2,316 s each on 16 vCPUs (AMD EPYC, Intel Xeon)."]}